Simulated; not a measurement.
{"formula": "ZrSi2O6", "space_group": "C2/c", "property": "Seebeck coefficient against doping and temperature", "of": {"carriers": "electrons"}, "method": {"name": "Boltzmann equation at a constant relaxation time, on HSE06's bands with spin–orbit coupling, as our own script fitted them to its levels and r²SCAN's", "program": "The DFT code and BoltzTraP2 26.3.1", "known_error": "In our only tests with gaps over 1 eV in r²SCAN, on three oxides and TiCoSb, whose gaps reach 2.2 eV, it fell short of all 14 measured coefficients, typically by a third."}, "notes": ["BoltzTraP2 interpolated the bands from 223 k-points that symmetry leaves distinct, and misses further points near the edges by about 1 meV.", "Each mass is that of one parabolic band with as many electrons and the same conductivity or Seebeck coefficient.", "The values without an axis are for grains of all orientations side by side. In so low a symmetry the axes are the conductivity's principal ones, which are found anew at each doping and temperature.", "While one sign of carrier conducts, the coefficient depends on how the relaxation time changes with energy, and not on its length. The second set of values has scattering in proportion to the density of states, which in doped crystals missed measurements by more, nearly always falling short, and sometimes had the wrong sign.", "Doping only moves the Fermi level in the static crystal's bands, which is crude at 10²¹ per cm³. Phonon drag and polarons are left out, and whether the crystal can be so doped or so heated isn't calculated.", "The remaining notes are on the crystal's structure and ground state.", "The gap in r²SCAN is typically 20 to 30% too narrow, by our tests."], "caution": "Some of these results are doubtful; see the notes after them.", "values": {"net_doping_per_cm3": [1e+18, 1e+19, 1e+20, 1e+21], "seebeck_coefficient_microvolt_per_K": {"300 K": [-774, -576, -377, -178], "600 K": [-816, -618, -420, -219], "900 K": [-842, -644, -446, -246]}, "seebeck_coefficient_with_scattering_by_density_of_states_microvolt_per_K": {"300 K": [-757, -558, -361, -172], "600 K": [-824, -625, -427, -230], "900 K": [-851, -652, -454, -255]}, "seebeck_coefficient_by_axis_microvolt_per_K": {"best conducting": {"300 K": [-768, -570, -371, -171], "600 K": [-815, -617, -418, -219], "900 K": [-844, -646, -447, -248]}, "second": {"300 K": [-798, -600, -401, -200], "600 K": [-824, -625, -426, -224], "900 K": [-841, -643, -444, -243]}, "third": {"300 K": [-763, -564, -366, -166], "600 K": [-808, -609, -410, -211], "900 K": [-837, -638, -440, -241]}}, "conductivity_over_relaxation_time_1e18_per_ohm_m_s": {"300 K": [0.0041, 0.04, 0.4, 3.7], "600 K": [0.0027, 0.027, 0.26, 2.5], "900 K": [0.002, 0.02, 0.2, 1.9]}, "conductivity_over_relaxation_time_by_axis_1e18_per_ohm_m_s": {"best conducting": {"300 K": [0.0076, 0.076, 0.75, 6.7], "600 K": [0.0049, 0.049, 0.48, 4.5], "900 K": [0.0037, 0.037, 0.37, 3.5]}, "second": {"300 K": [0.0028, 0.028, 0.28, 2.7], "600 K": [0.0021, 0.021, 0.21, 2.0], "900 K": [0.0016, 0.016, 0.16, 1.5]}, "third": {"300 K": [0.0017, 0.017, 0.17, 1.5], "600 K": [0.001, 0.01, 0.1, 0.92], "900 K": [0.00075, 0.0075, 0.074, 0.7]}}, "fermi_level_above_the_conduction_band_bottom_eV": {"300 K": [-0.19, -0.13, -0.07, 0.0], "600 K": [-0.42, -0.3, -0.18, -0.05], "900 K": [-0.66, -0.48, -0.3, -0.11]}, "conductivity_mass_in_electron_masses": {"300 K": [7.0, 7.0, 7.0, 7.7], "600 K": [11, 11, 11, 11], "900 K": [14, 14, 14, 15]}, "seebeck_mass_in_electron_masses": {"300 K": [8.8, 8.8, 8.7, 7.9], "600 K": [6.1, 6.1, 6.1, 5.7], "900 K": [5.0, 5.0, 5.0, 4.7]}, "highest_power_factor_over_relaxation_time_1e10_W_per_m_K2_s": {"300 K": 12, "600 K": 12, "900 K": 12}, "doping_at_that_power_factor_per_cm3": {"300 K": 9e+20, "600 K": 1e+21, "900 K": 1e+21}, "seebeck_coefficient_at_that_power_factor_microvolt_per_K": {"300 K": -191, "600 K": -219, "900 K": -246}, "gap_of_these_bands_eV": 6.79}, "structure": {"cell": {"a": 9.901, "b": 9.202, "c": 5.373, "beta": 109.2}, "sites": [["Zr", "4e", 0, 0.1175, 0.25], ["Si", "8f", 0.2011, 0.4208, 0.2432], ["O", "8f", 0.1228, 0.0643, 0.6418], ["O", "8f", 0.1447, 0.2553, 0.2124], ["O", "8f", 0.1442, 0.4998, 0.9595]], "relaxed_in": "r²SCAN", "starting_structure": "a calculated one from the Alexandria database"}, "ground_state": {"method": "r²SCAN", "program": "dft", "energy_above_hull_meV_per_atom": 58, "magnetic_order": "none"}, "notes_on_the_results": {"notes": ["The electrons are so heavy that they may hop rather than move in bands, which the calculation assumes.", "The bands are r²SCAN's, corrected by a fit to HSE06's own levels at 39 k-points. Near the edges the fit misses a point that is left out of it by about 2 meV, on average.", "The bands have a gap of 6.79 eV, against a gap of 5.59 eV in r²SCAN with spin–orbit coupling.", "Within 0.3 eV of their bottom, the conduction bands have minima at a point near k = (0.4, 0.3, −0.33) (2 valleys), at the zone-boundary point k = (0.5, 0.5, 0) (2 valleys, 0.18 eV higher) and at a point near k = (0.12, 0.75, −0.36) (2 valleys, 0.26 eV higher). Here k is in the reciprocal axes of the conventional cell. Valleys with a barrier of under 15 meV between them count as one.", "The highest power factor is sought among the dopings of 10¹⁷ to 10²¹ per cm³ that give the coefficient the carriers' own sign, and leave the Fermi level within 0.5 eV of the gap. At 600 and 900 K it is still rising at one of those limits."]}, "run_times": {"this_property": ["r²SCAN+SOC single point with band energies, 5 runs (18 atoms, 45 k-points): from 11 s (bands at 8 k-points) to 31 s (bands at 87 k-points) on 16 vCPUs (AMD EPYC), summing to 1.9 min.", "Gaussian-process model of a hybrid's correction to the bands, 3 runs: 2 to 3 s each on 4 vCPUs (AMD EPYC), summing to 8 s.", "HSE06+SOC single point with band energies, 2 runs (18 atoms, 18 k-points, light settings): 69 s (bands at 13 k-points) and 87 s (bands at 18 k-points) on 16 vCPUs (AMD EPYC).", "BoltzTraP2, band interpolation and Boltzmann transport (18 atoms, 17 bands, 223 irreducible k-points): 6 s on 4 vCPUs (AMD EPYC).", "BoltzTraP2, band interpolation and search for valleys (18 atoms, 17 bands, 223 irreducible k-points): 3 s on 4 vCPUs (AMD EPYC).", "Together these used 73 vCPU-minutes."]}}